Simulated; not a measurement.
{"material": "amorphous La₀.₆Ta₀.₄O₁.₉ on monolayer MoS₂", "family": "amorphous insulators on monolayer channels", "design": {"channel": "MoS2", "host": "La", "guest": "Ta", "share": 0.4, "nitrogen": 0}, "what": "one cell of amorphous La₀.₆Ta₀.₄O₁.₉", "formula": "La19Ta13O61", "method": "Quenched from the melt with the learned potential PET-MAD, which also gave the vibrations, and relaxed with its cell in r²SCAN (our DFT code). The gap with vibrations is from one snapshot, so its difference from the gap at rest is noisy. A gap is at Γ. It passes over one filled level for every 20 anions, and up to as many empty ones that are spread over fewer than ten atoms. The optical permittivity is from r²SCAN in VASP.", "check_against_measurements": {"summary": "This method failed its check, against 20 barriers for holes by photoemission on MoS₂ and WS₂ of one or more layers. A change of insulator was 1.31 eV off (root mean square), where 0.5 was allowed and predicting no change gives 1.28. The values were 1.0 eV off, and the worst, one each of TiO₂ and ZnO, 2.5 eV. Three changes of channel on silica were 0.95 eV off, against 0.57. Six conduction edges by internal photoemission were from 0.4 eV too low to 1.4 eV too high. These figures are from before hydrogen was tethered to the anions in the melt. The channel's gap, which the barrier for electrons subtracts, is unchecked, as are the density, the permittivity and the bonds.", "properties": {}}, "caveats": ["By our own rule, a cell is partly crystallised if its cations' strongest Bragg peak is over half a perfect crystal's. Glassy ones have 0.15 to 0.4 of it, and some lie between.", "The hybrid's gaps of these glasses can miss those of real films by about 2 eV either way. Silica's is 9.9 eV against a measured 8.9 (Afanas'ev and Stesmans, 2000)."], "quench_ps": 13.8, "partly_crystallised": false, "density_g_cm3": 6.882, "optical_permittivity_zz": 4.071, "gap_ev": {"r2scan": 4.293, "hse06": 5.398, "dielectric_dependent_pbe0": 6.123, "dielectric_dependent_pbe0_with_vibrations": 6.014}, "cations": {"La": {"anions_around": 7.368, "median_bond_angstrom": 2.507}, "Ta": {"anions_around": 5.692, "median_bond_angstrom": 1.978}}, "largest_force_left_ev_angstrom": 0.246, "structure_from_learned_potential": {"lattice_angstrom": [[11.309, 0.0, 0.0], [0.0, 11.309, 0.0], [0.0, 0.0, 11.309]], "sites_fractional": [["La", 0.0279, 0.708, 0.1221], ["O", 0.8656, 0.5416, 0.1708], ["Ta", 0.679, 0.4978, 0.5294], ["La", 0.4329, 0.9723, 0.685], ["O", 0.0411, 0.9305, 0.4034], ["La", 0.4433, 0.7961, 0.9876], ["Ta", 0.4731, 0.0143, 0.2307], ["Ta", 0.1759, 0.8044, 0.8341], ["O", 0.3827, 0.2945, 0.3796], ["La", 0.5836, 0.174, 0.9885], ["O", 0.8854, 0.2515, 0.6077], ["O", 0.2814, 0.6715, 0.473], ["La", 0.2513, 0.1397, 0.8815], ["O", 0.6219, 0.3687, 0.0958], ["O", 0.5728, 0.8384, 0.8277], ["O", 0.7434, 0.2612, 0.8397], ["O", 0.6096, 0.9699, 0.313], ["Ta", 0.6213, 0.7528, 0.684], ["O", 0.8047, 0.8179, 0.3425], ["O", 0.1803, 0.24, 0.4702], ["La", 0.5646, 0.3621, 0.2957], ["O", 0.7535, 0.0649, 0.0321], ["La", 0.7163, 0.0963, 0.5665], ["O", 0.4511, 0.1002, 0.845], ["O", 0.7448, 0.4398, 0.3973], ["O", 0.5219, 0.174, 0.2003], ["O", 0.3821, 0.3973, 0.1307], ["O", 0.7652, 0.7311, 0.7562], ["La", 0.5924, 0.7589, 0.3485], ["Ta", 0.0071, 0.0095, 0.7443], ["O", 0.6303, 0.5842, 0.9716], ["La", 0.4599, 0.3837, 0.6944], ["O", 0.0735, 0.3274, 0.0664], ["La", 0.8003, 0.003, 0.2198], ["O", 0.0469, 0.5022, 0.577], ["O", 0.0588, 0.1026, 0.2228], ["Ta", 0.1149, 0.9932, 0.1114], ["Ta", 0.3421, 0.169, 0.4927], ["O", 0.8599, 0.0371, 0.8163], ["Ta", 0.3381, 0.6681, 0.6359], ["O", 0.6588, 0.3438, 0.625], ["O", 0.3244, 0.2329, 0.6505], ["O", 0.5062, 0.6158, 0.7016], ["O", 0.0652, 0.166, 0.7625], ["O", 0.956, 0.9067, 0.1039], ["O", 0.2865, 0.0136, 0.5365], ["O", 0.3909, 0.5988, 0.0079], ["O", 0.794, 0.5112, 0.666], ["O", 0.8561, 0.6882, 0.9955], ["O", 0.8574, 0.2856, 0.1436], ["Ta", 0.8161, 0.3486, 0.7187], ["La", 0.9586, 0.6282, 0.7325], ["O", 0.6407, 0.9082, 0.6132], ["O", 0.0292, 0.3497, 0.3245], ["Ta", 0.9463, 0.7989, 0.4254], ["O", 0.1735, 0.7096, 0.6828], ["O", 0.3014, 0.5023, 0.6414], ["O", 0.9464, 0.0141, 0.5949], ["O", 0.4456, 0.7911, 0.5716], ["O", 0.2325, 0.3441, 0.8528], ["O", 0.2574, 0.0965, 0.0903], ["O", 0.3351, 0.0704, 0.3228], ["La", 0.131, 0.3424, 0.6737], ["O", 0.3452, 0.7756, 0.7913], ["O", 0.8043, 0.1128, 0.3937], ["O", 0.9504, 0.3989, 0.8069], ["O", 0.4205, 0.846, 0.2642], ["O", 0.6854, 0.7859, 0.123], ["O", 0.0386, 0.6865, 0.3485], ["O", 0.6054, 0.5804, 0.214], ["O", 0.4853, 0.3739, 0.8998], ["O", 0.5228, 0.4737, 0.4866], ["La", 0.2459, 0.2481, 0.2254], ["La", 0.2132, 0.4836, 0.9918], ["O", 0.1176, 0.6599, 0.9173], ["O", 0.1847, 0.9626, 0.7561], ["O", 0.5041, 0.1284, 0.5385], ["La", 0.0017, 0.1456, 0.4333], ["O", 0.9306, 0.7535, 0.5767], ["La", 0.1501, 0.5195, 0.4169], ["La", 0.789, 0.8721, 0.9214], ["Ta", 0.7285, 0.6272, 0.0977], ["La", 0.2525, 0.8664, 0.3899], ["O", 0.0015, 0.8429, 0.8153], ["O", 0.11, 0.5237, 0.1775], ["O", 0.0655, 0.0531, 0.9586], ["O", 0.6725, 0.6702, 0.5264], ["La", 0.9149, 0.2011, 0.9602], ["O", 0.236, 0.8692, 0.9765], ["O", 0.4999, 0.98, 0.0713], ["Ta", 0.969, 0.3995, 0.1812], ["Ta", 0.5059, 0.4686, 0.0295], ["O", 0.1682, 0.8591, 0.1973]]}, "structure_after_r2scan": {"lattice_angstrom": [[11.497, -0.581, 0.327], [-0.581, 10.695, -0.046], [0.327, -0.046, 11.752]], "sites_fractional": [["La", 0.9401, 0.7272, 0.1911], ["O", 0.7875, 0.5048, 0.1769], ["Ta", 0.7291, 0.5373, 0.5221], ["La", 0.4549, 0.9648, 0.6744], ["O", 0.0961, 0.9712, 0.4203], ["La", 0.4253, 0.8032, 0.9537], ["Ta", 0.5053, 0.0037, 0.2092], ["Ta", 0.1648, 0.7766, 0.8204], ["O", 0.4498, 0.2484, 0.3821], ["La", 0.592, 0.184, 0.9649], ["O", 0.8485, 0.1849, 0.6213], ["O", 0.254, 0.6686, 0.4759], ["La", 0.2669, 0.1466, 0.8618], ["O", 0.5936, 0.4204, 0.0581], ["O", 0.5573, 0.824, 0.7997], ["O", 0.7162, 0.2942, 0.8054], ["O", 0.6354, 0.0096, 0.3029], ["Ta", 0.6508, 0.7671, 0.6726], ["O", 0.844, 0.8366, 0.3322], ["O", 0.2258, 0.2165, 0.4274], ["La", 0.5944, 0.3682, 0.274], ["O", 0.7656, 0.1036, 0.0331], ["La", 0.7024, 0.1294, 0.494], ["O", 0.4523, 0.0691, 0.8494], ["O", 0.8422, 0.523, 0.3991], ["O", 0.5145, 0.1816, 0.1583], ["O", 0.3416, 0.4084, 0.1187], ["O", 0.7777, 0.7828, 0.7619], ["La", 0.6211, 0.7689, 0.3437], ["Ta", 0.0196, 0.9991, 0.7514], ["O", 0.5515, 0.6353, 0.998], ["La", 0.5164, 0.3719, 0.6789], ["O", 0.942, 0.2948, 0.1327], ["La", 0.8569, 0.0707, 0.2214], ["O", 0.0179, 0.3768, 0.6039], ["O", 0.0788, 0.0978, 0.192], ["Ta", 0.1175, 0.983, 0.0784], ["Ta", 0.3563, 0.1726, 0.5054], ["O", 0.8785, 0.0305, 0.8348], ["Ta", 0.3251, 0.6624, 0.6155], ["O", 0.7069, 0.3518, 0.5815], ["O", 0.3163, 0.248, 0.6516], ["O", 0.6265, 0.5798, 0.6778], ["O", 0.0806, 0.171, 0.7337], ["O", 0.9409, 0.9204, 0.0832], ["O", 0.3369, 0.9977, 0.5114], ["O", 0.335, 0.584, 0.9573], ["O", 0.8526, 0.5196, 0.6382], ["O", 0.8065, 0.6569, 0.9844], ["O", 0.7693, 0.2729, 0.3085], ["Ta", 0.8362, 0.3395, 0.6895], ["La", 0.9002, 0.6232, 0.8113], ["O", 0.6469, 0.9323, 0.5979], ["O", 0.0047, 0.3497, 0.3644], ["Ta", 0.9553, 0.8688, 0.4542], ["O", 0.1539, 0.6388, 0.6881], ["O", 0.3512, 0.5022, 0.6519], ["O", 0.9692, 0.9738, 0.6064], ["O", 0.475, 0.7463, 0.5784], ["O", 0.1508, 0.3311, 0.9252], ["O", 0.2664, 0.089, 0.0557], ["O", 0.3502, 0.0313, 0.2679], ["La", 0.1528, 0.4014, 0.7359], ["O", 0.3294, 0.7715, 0.7567], ["O", 0.8782, 0.0527, 0.4174], ["O", 0.938, 0.3948, 0.8174], ["O", 0.453, 0.8326, 0.2585], ["O", 0.714, 0.7728, 0.1502], ["O", 0.0421, 0.7441, 0.363], ["O", 0.5776, 0.5852, 0.2365], ["O", 0.4439, 0.3521, 0.8826], ["O", 0.591, 0.4818, 0.457], ["La", 0.2806, 0.2121, 0.2253], ["La", 0.1526, 0.4969, 0.0471], ["O", 0.0907, 0.6284, 0.9084], ["O", 0.186, 0.9491, 0.7426], ["O", 0.5136, 0.1664, 0.5843], ["La", 0.0316, 0.1792, 0.5016], ["O", 0.9527, 0.7405, 0.5632], ["La", 0.0363, 0.5713, 0.4919], ["La", 0.7693, 0.8895, 0.9583], ["Ta", 0.6796, 0.6011, 0.0988], ["La", 0.2424, 0.8515, 0.349], ["O", 0.0053, 0.8229, 0.8191], ["O", 0.0239, 0.5345, 0.2016], ["O", 0.0809, 0.0522, 0.9306], ["O", 0.7185, 0.7158, 0.5145], ["La", 0.9406, 0.2161, 0.9399], ["O", 0.2256, 0.8531, 0.9511], ["O", 0.5448, 0.9568, 0.0556], ["Ta", 0.9046, 0.3978, 0.258], ["Ta", 0.446, 0.4723, 0.9999], ["O", 0.1429, 0.8399, 0.1641]]}, "run_times": ["r²SCAN and HSE06 on the channel in our DFT code, 2 runs (3 to 12 atoms): 8 to 30 s each on 16 vCPUs (AMD EPYC, Intel Xeon).", "melt, quench and vibrations of the glass with PET-MAD, 6 runs (93 atoms): 707 to 1,874 s each on 4 vCPUs (AMD EPYC, Intel Xeon).", "r²SCAN relaxation of the glass in our DFT code, 6 runs (93 atoms): 169 to 746 s each on 16 vCPUs (AMD EPYC, Intel Xeon).", "levels of the glass in our DFT code, once with HSE06 and twice with dielectric-dependent PBE0, 6 runs (93 atoms): 213 to 417 s each on 16 vCPUs (AMD EPYC, Intel Xeon).", "melt and quench of the film with PET-MAD, 16 runs (116 atoms): 1,809 to 2,712 s each on 4 vCPUs (AMD EPYC).", "relaxation of the sheet on the film with PET-MAD and D3, 16 runs (152 atoms): 348 to 884 s each on 4 vCPUs (AMD EPYC).", "r²SCAN+rVV10 relaxation of the stack in our DFT code, 16 runs (152 atoms): 69 to 183 s each on 16 vCPUs (AMD EPYC, Intel Xeon)."]}